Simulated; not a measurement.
{"formula": "HgBeS2", "space_group": "Pmn2_1", "property": "dielectric response", "method": {"name": "r²SCAN perturbation theory, at 0 K", "program": "dft", "known_error": "In our tests against measurements, in r²SCAN, electronic permittivities of main-group and closed-shell compounds were typically 4% too high (65 crystals), and static ones under 20 were 4% off (85, mostly measured at room temperature)."}, "notes": ["In our tests on crystals that have gaps under 1.5 eV and no Pb or Bi, the electronic permittivity was up to 40% off.", "The indices and the reflectance, at normal incidence, hold well below the gap and above the vibrations, and the polarisability is by Clausius and Mossotti's relation. A single permittivity is a mean over directions, and the single index and the reflectance follow from the mean electronic permittivity. The principal indices are listed lowest first, and the birefringence is their spread.", "Tensors have x along a and y in the plane of a and b, and a Born tensor is that of the atom at its site's listed position, with a row for each direction of the field. An element's sites are numbered in the structure's order.", "The listed frequencies are harmonic, at Γ and transverse, with each degenerate set given once. Stability away from Γ wasn't calculated.", "The static permittivity is for a cell that keeps its shape, so it leaves out any part from a piezoelectric strain.", "The values leave out spin–orbit coupling.", "The remaining notes are on the crystal's structure and ground state.", "The gap in r²SCAN is typically 20 to 30% too narrow, by our tests."], "caution": "Some of these results are doubtful; see the notes after them.", "values": {"static_permittivity": 13.2, "electronic_permittivity": 6.67, "ionic_permittivity": 6.56, "refractive_index": 2.58, "principal_refractive_indices": [2.485, 2.55, 2.71], "birefringence": 0.225, "reflectance_below_the_gap": 0.195, "electronic_polarisability_Å3_per_formula_unit": 12.0, "static_permittivity_tensor": [[14.5, 0, 0], [0, 12.6, 0], [0, 0, 12.6]], "electronic_permittivity_tensor": [[6.17, 0, 0], [0, 7.34, 0], [0, 0, 6.5]], "born_charges_e": [{"site": "Hg", "mean": 2.46, "tensor": [[2.38, 0, 0], [0, 2.57, -0.25], [0, 0.31, 2.44]]}, {"site": "Be", "mean": 1.89, "tensor": [[1.79, 0, 0], [0, 2.05, 0.07], [0, -0.55, 1.83]]}, {"site": "S1", "mean": -2.08, "tensor": [[-2.05, 0, 0], [0, -2.06, -0.13], [0, -0.2, -2.14]]}, {"site": "S2", "mean": -2.27, "tensor": [[-2.12, 0, 0], [0, -2.56, 0.36], [0, 0.19, -2.13]]}], "infrared_active_frequencies_cm-1": [44, 69, 72, 131, 153, 203, 264, 276, 278, 294, 313, 334, 430, 482, 529, 552, 557], "permittivity_that_each_adds": [0.52, 0.13, 1.63, 0.8, 0.99, 0.56, 0.05, 0.02, 0.08, 0.21, 0.0, 0.04, 0.58, 0.24, 0.52, 0.0, 0.19], "other_optical_frequencies_cm-1": [26, 182, 233, 371], "highest_polar_longitudinal_frequency_cm-1": 590}, "structure": {"cell": {"a": 3.707, "b": 7.731, "c": 5.376}, "sites": [["Hg", "2a", 0, 0.1528, 0], ["Be", "2a", 0, 0.6089, 0.0094], ["S", "2a", 0, 0.4153, 0.7267], ["S", "2a", 0, 0.8467, 0.8293]], "relaxed_in": "r²SCAN", "starting_structure": "a calculated one from the Alexandria database"}, "ground_state": {"method": "r²SCAN", "program": "dft", "energy_above_hull_meV_per_atom": 84, "magnetic_order": "none"}, "notes_on_the_results": {"notes": ["The k-mesh may be coarse for the vibrations. It wasn't refined further, since a small error in their forces would change the static permittivity by under 4%.", "The least direct gap is only 1.46 eV in r²SCAN, whose gaps are usually too narrow, so the electronic permittivity and the figures that grow with it may be too large. In our tests r²SCAN's ε∞ was 7% above measurement in GaAs, but 29% in Cu₂O, whose band edge has d states.", "Of the 6.56 that the ions add to the mean permittivity, 1.63 comes from the vibration at 72 cm⁻¹ (kinetic energy 63% S, 22% Hg and 15% Be), 0.99 from that at 153 cm⁻¹ (64% S and 27% Hg) and 0.80 from that at 131 cm⁻¹ (58% S, 29% Hg and 13% Be). The lowest vibration that adds 0.1 or more is at 44 cm⁻¹ (88% Hg and 10% S), and adds 0.52. The polar vibrations' mean frequency, weighted by what each adds and taken over inverse squares, is 95 cm⁻¹.", "The lowest optical vibration's kinetic energy is 95% Hg, and the highest one's 84% Be and 16% S."]}, "run_times": {"this_property": ["r²SCAN DFPT Γ-point phonons, permittivity and Born charges with their ground state (8 atoms, 140 k-points, further k-points of its own for the field's response): 49 s on 16 vCPUs (Intel Xeon)."]}}